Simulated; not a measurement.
{"formula": "BaScMg4", "space_group": "F-43m", "property": "relaxed structure and formation energy", "method": {"name": "r²SCAN", "program": "dft", "known_error": "On alloys and other crystals with few anions or none in our tests, it missed measured formation enthalpies by 0.05 eV per atom and volumes by 1.5% on average. Its competing phases and elements may have used any of our builds. Put on one zero, their energies agreed within 0.13 meV per atom in nine of ten, but about one magnetic run in fifty ended in another state."}, "notes": ["A learned potential took the relaxation's first steps, and DFT finished it. No distortion of lower symmetry was looked for, except any that an order of spins or orbitals brings, so the crystal may be unstable against one.", "The hull is built from a list of measured and predicted phases of these elements, in the same method. Most of those were relaxed by a learned potential and then loosely by DFT, which in a few left the potential's cell as it was.", "In our tests the cohesive energies of 22 transition metals missed by 0.4 eV per atom on average, and a compound carries its elements' errors in proportion.", "The states at the Fermi level are averaged over about 0.1 eV.", "The formation energy is relative to bcc Ba, hcp Sc (ferromagnetic in r²SCAN, unlike the real metal; the moments lower that metal by about 40 meV per Sc atom) and hcp Mg.", "Our list of phases has no other structure of this formula, so none was compared."], "structure": {"cell": {"a": 8.76}, "sites": [["Ba", "4a", 0, 0, 0], ["Sc", "4c", 0.25, 0.25, 0.25], ["Mg", "16e", 0.6236, 0.6236, 0.6236]], "relaxed_in": "r²SCAN", "before_relaxation": {"source": "a calculated one from the Alexandria database", "space_group": "F-43m", "cell": {"a": 8.766}, "sites": [["Ba", "4a", 0, 0, 0], ["Sc", "4c", 0.25, 0.25, 0.25], ["Mg", "16e", 0.6238, 0.6238, 0.6238]]}}, "values": {"formation_energy_eV_per_atom": 0.03, "energy_above_hull_meV_per_atom": 102, "cohesive_energy_eV_per_atom": 2.12, "band_gap_eV": 0.0, "states_at_fermi_level_per_eV_per_atom": 0.68, "unenhanced_sommerfeld_coefficient_mJ_per_K2_per_mol_of_atoms": 1.6, "density_g_per_cm3": 2.76, "volume_Å3_per_atom": 28.01, "magnetic_order": "none", "dimensions_of_bonding": 3, "is_polar": false, "nearest_neighbours_Å": {"Mg–Mg": 3.06, "Sc–Mg": 3.63, "Ba–Mg": 3.64}, "neighbours": {"Ba": "12 Mg at 3.64 Å and 4 Sc at 3.79 Å", "Sc": "12 Mg at 3.63 Å and 4 Ba at 3.79 Å", "Mg": "6 Mg (3 at 3.06 and 3 at 3.13 Å), 3 Sc at 3.63 Å and 3 Ba at 3.64 Å [icosahedron]"}, "lowest_mixture_of_other_formulas": [{"formula": "Ba6Mg23", "space_group": "Fm-3m", "share_of_atoms": 0.549, "formation_energy_eV_per_atom": -0.084, "structure_is_from": "the Materials Project"}, {"formula": "Sc4Mg3", "space_group": "I4/mmm", "share_of_atoms": 0.292, "formation_energy_eV_per_atom": -0.036, "structure_is_from": "Alexandria"}, {"formula": "BaMg2", "space_group": "P6_3/mmc", "share_of_atoms": 0.159, "formation_energy_eV_per_atom": -0.097, "structure_is_from": "the Materials Project"}], "energy_above_that_mixture_meV_per_atom": 102}, "notes_on_the_results": {"notes": ["No lower state came from starting with parallel or opposed spins. The first, coarse run had moments, which died in the relaxation."]}, "run_times": {"relaxation_and_ground_state": ["The learned potential PET-MAD, first guess at the structure, which DFT may not use (6 atoms): 11 s on 4 vCPUs (AMD EPYC).", "r²SCAN single point, 7 runs: from 9 s (6 atoms, 6×6×6 k-mesh, light settings) to 38 s (12 atoms, 108 k-points, spin-polarised, light settings) on 4 vCPUs (Intel Xeon), summing to 2.1 min.", "r²SCAN relaxation, 2 runs (6 atoms, 6×6×6 k-mesh, spin-polarised, 4 steps): 26 to 30 s each on 4 vCPUs (Intel Xeon).", "r²SCAN single point with band energies (6 atoms, 7×7×7 k-mesh, bands at 68 k-points): 16 s on 4 vCPUs (Intel Xeon).", "Together these used 14 vCPU-minutes."]}}